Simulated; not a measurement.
{"formula": "K2CaSn2S4", "space_group": "C2/m", "property": "Bader charges", "method": {"name": "r²SCAN+rVV10, with Bader's analysis of the density", "program": "our DFT code", "known_error": "In our tests on over 100 crystals, our DFT code's and VASP's mean charges of an element differed by 0.01 e in the median, and by about 0.3 e at most, in perchlorates, where our DFT code's match a calculation with all the electrons."}, "notes": ["Sites are numbered by element in the order of the structure's list, and are given only where an element's atoms differ by 0.05 e or more.", "A Bader charge is not an oxidation state: in a salt it's usually smaller, and in an alloy it also counts how the atoms share the space.", "Our own script averages the atoms' charges, and gives any maximum of the density on a bond between two like atoms of a non-metal or metalloid to those atoms.", "The values leave out spin–orbit coupling.", "The remaining notes are on the crystal's structure and ground state.", "The gap in r²SCAN+rVV10 is typically 20 to 30% too narrow, by our tests."], "structure": {"cell": {"a": 16.222, "b": 4.045, "c": 9.95, "beta": 125.04}, "sites": [["K", "4i", 0.1192, 0, 0.779], ["Ca", "2a", 0, 0, 0], ["Sn", "4i", 0.2881, 0, 0.6518], ["S", "4i", 0.2116, 0, 0.1709], ["S", "4i", 0.4711, 0, 0.7773]], "relaxed_in": "r²SCAN+rVV10", "starting_structure": "a calculated one from the Alexandria database"}, "values": {"mean_charges_e": {"K": 0.82, "Ca": 1.5, "Sn": 0.88, "S": -1.23}, "charges_of_unlike_sites_e": {"S1": -1.19, "S2": -1.27}, "mean_basin_volumes_Å3": {"K": 22.1, "Ca": 13.1, "Sn": 26.6, "S": 35.8}}, "ground_state": {"method": "r²SCAN+rVV10", "program": "our DFT code", "energy_above_hull_meV_per_atom": 48, "magnetic_order": "none"}, "notes_on_the_results": {"notes": ["The basins leave out 5% of the cell, where the density is under 0.001 electrons per bohr³."]}, "run_times": {"this_property": ["Our DFT code, r²SCAN+rVV10 single point with Bader charges (9 atoms, 135 k-points): 29 s on 4 vCPUs (Intel Xeon)."]}}